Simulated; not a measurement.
{"formula": "Na3Ce2ThSe6", "space_group": "C2/m", "property": "relaxed structure and formation energy", "method": {"name": "r²SCAN+rVV10", "program": "our DFT code", "known_error": "On compounds with a large volume per atom in our tests, it missed measured formation enthalpies by 0.06 eV per atom and volumes by 1.7% on average. Its competing phases and elements may have used any of our builds. Put on one zero, their energies agreed within 0.13 meV per atom in nine of ten, but about one magnetic run in fifty ended in another state."}, "notes": ["A learned potential took the relaxation's first steps, and DFT finished it. No distortion of lower symmetry was looked for, except any that an order of spins or orbitals brings, so the crystal may be unstable against one.", "The values with spin–orbit coupling rest on a further run, with no atom moved and the spins started along c. All the others leave it out. In our tests on ThN and ThTe, the coupling raised the formation energy by 0.01 eV per atom in our DFT code, but by 0.06 and 0.03 in VASP.", "The hull is built from a list of measured and predicted phases of these elements, in the same method. Most of those were relaxed by a learned potential and then loosely by DFT, which in a few left the potential's cell as it was.", "In our tests the cohesive energies of Th to Cm missed by up to 1 eV per atom.", "The states at the Fermi level are averaged over about 0.1 eV.", "A label such as Na1 counts that element's sites, in the structure's order.", "The formation energy is relative to bcc Na, fcc Ce, fcc Th and trigonal Se.", "Our list of phases has no other structure of this formula, so none was compared.", "r²SCAN leaves the 4f electron of trivalent Ce at the Fermi level, which can make an insulator a metal. A partly filled 4f shell has several states in r²SCAN, and a calculation can end in one that is up to 0.1 eV per atom above the lowest.", "Thorium has no stable isotope, so this crystal is radioactive.", "r²SCAN+rVV10 can give a metal moments that are too large, or that the real one lacks, and can choose the wrong order.", "The moment on Ce is the spin alone, without the orbital moment, which opposes the spin and is usually larger."], "caution": "Some of these results are doubtful; see the notes after them.", "values": {"formation_energy_eV_per_atom": -1.866, "energy_above_hull_meV_per_atom": 23, "cohesive_energy_eV_per_atom": 4.75, "band_gap_eV": 0.0, "states_at_fermi_level_per_eV_per_atom": 0.62, "unenhanced_sommerfeld_coefficient_mJ_per_K2_per_mol_of_atoms": 1.47, "density_g_per_cm3": 5.4, "volume_Å3_per_atom": 27.05, "magnetic_order": "antiferromagnetic", "kind_of_order_is_decided_in_this_method": false, "net_moment_μB_per_formula_unit": 0.0, "formation_energy_with_spin_orbit_eV_per_atom": -1.864, "band_gap_with_spin_orbit_eV": 0.0, "dimensions_of_bonding": 3, "is_polar": false, "nearest_neighbours_Å": {"Th–Se": 2.93, "Ce–Se": 3.0, "Na–Se": 3.0}, "neighbours": {"Na1": "6 Se (4 at 3.00 and 2 at 3.07 Å) [NaSe₆ octahedron]", "Na2": "6 Se (2 at 3.01, 2 at 3.02 and 2 at 3.05 Å) [NaSe₆ octahedron]", "Ce": "6 Se at 3.00 Å [CeSe₆ octahedron]", "Th": "6 Se (2 at 2.93 and 4 at 2.94 Å) [ThSe₆ octahedron]", "Se1": "1 Th at 2.93 Å, 2 Ce at 3.00 Å and 3 Na (2 at 3.02 and 1 at 3.07 Å)", "Se2": "1 Th at 2.94 Å, 2 Ce at 3.00 Å and 3 Na (1 at 3.00, 1 at 3.01 and 1 at 3.05 Å)"}, "lowest_mixture_of_other_formulas": [{"formula": "Na2ThSe3", "space_group": "C2/m", "share_of_atoms": 0.5, "formation_energy_eV_per_atom": -1.76, "structure_is_from": "Alexandria"}, {"formula": "NaCe3Se4", "space_group": "Pm-3m", "share_of_atoms": 0.333, "formation_energy_eV_per_atom": -2.052, "structure_is_from": "Alexandria"}, {"formula": "NaCeSe2", "space_group": "R-3m", "share_of_atoms": 0.167, "formation_energy_eV_per_atom": -1.948, "structure_is_from": "the Materials Project"}], "energy_above_that_mixture_meV_per_atom": 23}, "structure": {"cell": {"a": 7.378, "b": 12.781, "c": 7.312, "beta": 109.68}, "sites": [["Na", "2a", 0, 0, 0], ["Na", "4g", 0, 0.3315, 0], ["Ce", "4h", 0, 0.1666, 0.5], ["Th", "2d", 0, 0.5, 0.5], ["Se", "4i", 0.2547, 0, 0.7432], ["Se", "8j", 0.2447, 0.3369, 0.7444]], "relaxed_in": "r²SCAN+rVV10", "before_relaxation": {"source": "a calculated one from the Alexandria database", "space_group": "C2/m", "cell": {"a": 7.391, "b": 12.801, "c": 7.45, "beta": 109.32}, "sites": [["Na", "2a", 0, 0, 0], ["Na", "4g", 0, 0.3328, 0], ["Ce", "4h", 0, 0.1666, 0.5], ["Th", "2d", 0, 0.5, 0.5], ["Se", "4i", 0.2516, 0, 0.7385], ["Se", "8j", 0.2438, 0.336, 0.7394]]}}, "notes_on_the_results": {"notes": ["Through its 6 Se, each Na shares edges with 6 Na, 4 Ce and 2 Th, and corners with 4 Ce and 2 Th. Through its 6 Se, Ce shares edges with 6 Na, 3 Ce and 3 Th, and corners with 6 Na. Through its 6 Se, Th shares edges with 6 Na and 6 Ce, and corners with 6 Na.", "The magnetic order is undecided, since the lowest states are too close to rank with confidence.", "Its Fermi level lies about 0.3 eV above a gap of about 0.4 eV, with 2 electrons between them for every 24 atoms."]}, "run_times": {"relaxation_and_ground_state": ["The learned potential PET-MAD, first guess at the structure, which DFT may not use (12 atoms): 9 s on 4 vCPUs (AMD EPYC).", "Our DFT code, r²SCAN+rVV10 single point (12 atoms, 40 k-points, spin-polarised): 3.5 min on 4 vCPUs (Intel Xeon).", "Our DFT code, r²SCAN+rVV10 single point, 15 runs (spin-polarised): from 47 s (24 atoms, 75 k-points, light settings) to 3.0 min (12 atoms, 288 k-points) on 16 vCPUs, summing to 22 min.", "Our DFT code, r²SCAN+rVV10 relaxation (12 atoms, 5×5×5 k-mesh, spin-polarised, 6 steps): 8.1 min on 16 vCPUs (Intel Xeon).", "Our DFT code, r²SCAN+rVV10 single point, 5 runs (light settings): from 12 s (12 atoms, 108 k-points) to 3.3 min (24 atoms, 90 k-points, spin-polarised) on 16 vCPUs (Intel Xeon), summing to 11 min.", "Our DFT code, r²SCAN+rVV10 single point with band energies (24 atoms, 144 k-points, bands at 151 k-points, spin-polarised): 9.9 min on 16 vCPUs (Intel Xeon).", "Our DFT code, r²SCAN+rVV10 single point with density of states (24 atoms, 32 k-points, 256-point k-mesh for the density of states, spin-polarised): 90 s on 16 vCPUs (Intel Xeon).", "Our DFT code, r²SCAN+rVV10+SOC single point with density of states (24 atoms, 32 k-points, 256-point k-mesh for the density of states): 49 min on 16 vCPUs (Intel Xeon).", "Together these used 27 vCPU-hours."]}}